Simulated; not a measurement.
{"formula": "HgSO4", "space_group": "Pmn2_1", "property": "large polarons", "method": {"name": "r²SCAN, by Fröhlich's model and Feynman's solution of it, from the band masses, the Born charges and the vibrations at Γ", "program": "dft", "known_error": "In our tests on six simple semiconductors and halides, the electrons' coupling lay within 20% of the value that follows from measurements in five (listed by Devreese, arXiv:cond-mat/0004497) and was half of it in CuCl (whose measured phonon we took from memory), and holes, edges of d or f bands and compounds of Pb, Bi or Po weren't tested."}, "notes": ["Spin–orbit coupling is left out. Where an edge is made of the levels of Hg, other than s levels, it can change that carrier's mass severalfold, and the other values change with the mass.", "Masses are in electron masses, at the polar phonons' energy from each band edge, and α is the Fröhlich coupling. The model leaves out short-range forces, which can trap a carrier whatever its α.", "Here k is in the reciprocal vectors of the cell that is given.", "The remaining notes are on the crystal's structure and ground state.", "The gap in r²SCAN is typically 20 to 30% too narrow, by our tests."], "caution": "Some of these results are doubtful; see the notes after them.", "values": {"electron_frohlich_coupling": 2.6, "electron_polaron_binding_meV": 98, "electron_polaron_mass_m_e": 0.64, "hole_frohlich_coupling": null, "hole_polaron_binding_meV": null, "hole_polaron_mass_m_e": null, "mean_longitudinal_polar_phonon_meV": 36}, "structure": {"cell": {"a": 6.627, "b": 4.797, "c": 4.849}, "sites": [["Hg", "2a", 0, 0.1758, 0], ["S", "2a", 0, 0.6768, 0.4889], ["O", "2a", 0, 0.3734, 0.4345], ["O", "2a", 0, 0.7145, 0.7909], ["O", "4b", 0.1775, 0.8139, 0.3566]], "relaxed_in": "r²SCAN", "starting_structure": "a measured one from the Crystallography Open Database"}, "ground_state": {"method": "r²SCAN", "program": "dft", "energy_above_hull_meV_per_atom": 0, "magnetic_order": "none"}, "notes_on_the_results": {"notes": ["ε∞ is 3.58 and ε₀ is 12.1, and 1/ε∞ − 1/ε₀, as a mean over directions, is 0.197. The longitudinal polar modes that screen most lie between 17 and 144 meV. One mean stands for them only roughly.", "Electrons, at Γ: the conductivity mass is 0.38, and α uses ⟨√m⟩² = 0.38. Summed over the polar modes, α is 2.60, and with a mean phonon of 36 meV the length √(ħ/2mω) is 16.6 Å. The polaron is bound by 97.5 meV, and its mass is 0.64.", "Holes, at the zone-boundary point k = (0.5, 0, 0.5): the conductivity mass is 1.5, and α uses ⟨√m⟩² = 1.8, over 2 bands. Summed over the polar modes, α is 5.70, and with a mean phonon of 36 meV the length √(ħ/2mω) is 7.7 Å. The polaron is bound by 228 meV, and its mass is 19. With the band's anisotropy, the coupling is taken to add to the polaron's mass as α = 6.80 would in a round band. The bands' mixing, which is left out, would make the polaron heavier. By direction and band, the masses run from about 0.72 to 13 or more, so one mass stands for them only roughly. The polaron's binding and mass are unsure, since so strongly coupled a carrier may well trap itself and hop, which a large polaron's model doesn't describe. None of these numbers for the holes counts as a value, since in r²SCAN another valley at a point near k = (0.47, 0.5, 0), or a flat stretch of the band, lies within 0.05 eV of their edge, and the model leaves that out."]}, "run_times": {"this_property": ["r²SCAN DFPT Γ-point phonons, permittivity and Born charges with their ground state (12 atoms, 96 k-points, further k-points of its own for the field's response): 1.8 min on 4 vCPUs (AMD EPYC 9R45).", "r²SCAN single point with band energies, 5 runs (12 atoms, 72 k-points): from 9 s (bands at 7 k-points) to 21 s (bands at 56 k-points) on 4 vCPUs (AMD EPYC), summing to 69 s.", "Together these used 12 vCPU-minutes."]}}